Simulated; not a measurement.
{"formula": "Pd8Au3", "space_group": "C2/m", "property": "Mössbauer parameters", "of": {"nucleus": "197Au"}, "method": {"name": "r²SCAN", "program": "dft", "known_error": "Those of linear gold(I) were 11 to 38% too small, and those of square-planar gold(III) up to 1.9 mm/s off, most of all where the measured one is near zero. These runs use the DFT code's usual PAW data, as the ground state did."}, "notes": ["The hyperfine field rests on the calculated magnetic order, leaves out its orbital and dipolar parts, which can be as large, and isn't given as a value. It has hardly been tested at this nucleus, and may be several times off.", "Spin–orbit coupling is left out, which can move the gradients at and beside Au. In our tests it moved some heavy elements' by next to nothing, and Bi's in Bi₂Se₃ by over half.", "The gradients are those of the magnetic state, whose order, uneven filling of the orbitals or slight distortion can give a site a gradient or an asymmetry that the structure's symmetry forbids."], "caution": "Some of these results are doubtful; see the notes after them.", "values": {"sites": {"Au1": {"isomer_shift_mm_per_s": null, "quadrupole_splitting_mm_per_s": 0.11, "Vzz_1e21_V_per_m2": 1.02, "asymmetry": 0.61, "Vzz_axis": "at 37° to its shortest bond (to Pd)", "contact_hyperfine_field_T": null}, "Au2": {"isomer_shift_mm_per_s": null, "quadrupole_splitting_mm_per_s": -0.09, "Vzz_1e21_V_per_m2": -0.8, "asymmetry": 0.12, "Vzz_axis": "at 23° to its shortest bond (to Pd)", "contact_hyperfine_field_T": null}}}, "structure": {"cell": {"a": 8.882, "b": 3.953, "c": 10.154, "beta": 105.34}, "sites": [["Pd", "4i", 0.1812, 0, 0.2716], ["Pd", "4i", 0.2722, 0, 0.9092], ["Pd", "4i", 0.3629, 0, 0.5463], ["Pd", "4i", 0.4548, 0, 0.1814], ["Au", "2a", 0, 0, 0], ["Au", "4i", 0.0922, 0, 0.6377]], "relaxed_in": "r²SCAN", "starting_structure": "a calculated one from the Alexandria database"}, "ground_state": {"method": "r²SCAN", "program": "dft", "energy_above_hull_meV_per_atom": 2, "magnetic_order": "ferromagnetic", "kind_of_order_is_decided_in_this_method": false}, "notes_on_the_results": {"notes": ["The parameters are for atoms at rest. Velocities are for the γ ray of 77.3 keV. The splitting has the sign of eQVzz, for the ground level's tabulated quadrupole moment Q of +547 mb (Stone, IAEA, INDC(NDS)-0833, 2021). A site's number counts its element's sites in the structure's order.", "At Au1 the isomer shift comes out as +1.16 mm/s.", "At Au1, a coarser mesh of k-points changes the quadrupole splitting by 0.01 mm/s.", "At Au1 the calculation gives a contact hyperfine field of −13.9 T, counted as positive along the crystal's net spin moment.", "At Au2 the isomer shift comes out as +0.99 mm/s.", "At Au2, a coarser mesh of k-points changes the quadrupole splitting by 0.01 mm/s.", "At Au2 the calculation gives a contact hyperfine field of −14.4 T, counted as positive along the crystal's net spin moment.", "By Löwdin's projections in the DFT code, Au1's d orbitals hold 9.71 electrons, and dxy + dx²−y² − (dxz + dyz)/2 − dz² is +0.01, with z along the axis of Vzz; Au2's d orbitals hold 9.71 electrons, and dxy + dx²−y² − (dxz + dyz)/2 − dz² is 0.00, with z along the axis of Vzz. These counts move charge from anions to cations, so they compare only between sites with like neighbours, and to about 0.03 electron. A positive imbalance makes Vzz more positive, but uneven p orbitals, which aren't counted, often outweigh it.", "The isomer shift is against a source in Pt, from the density at the nucleus by a straight line that is fitted to the measured shifts of 12 sites. It misses those by nearly a fifth of their range, so the shift isn't given as a value.", "The remaining notes are on the crystal's structure and ground state.", "The magnetic order is undecided, since the lowest states are too close to rank with confidence. DFT often gives a metal weak moments that the real one lacks, so this one's may not be real."]}, "run_times": {"this_property": ["r²SCAN single point with electric field gradients (11 atoms, 1,200 k-points, spin-polarised): 1.7 min on 16 vCPUs (Intel Xeon).", "r²SCAN single point with electric field gradients on a coarser k-mesh as a check (11 atoms, 540 k-points, spin-polarised): 81 s on 16 vCPUs (Intel Xeon).", "r²SCAN single point (11 atoms, 540 k-points, spin-polarised): 71 s on 16 vCPUs (AMD EPYC).", "Together these used 67 vCPU-minutes."]}}